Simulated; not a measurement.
{"formula": "Sr", "space_group": "Fm-3m", "property": "Bader charges", "method": {"name": "r²SCAN, with Bader's analysis of the density", "program": "our DFT code", "known_error": "In our tests on over 100 crystals, our DFT code's and VASP's mean charges of an element differed by 0.01 e in the median, and by about 0.3 e at most, in perchlorates, where our DFT code's match a calculation with all the electrons."}, "notes": ["A Bader charge is not an oxidation state: in a salt it's usually smaller, and in an alloy it also counts how the atoms share the space.", "Our own script averages the atoms' charges, and gives any maximum of the density on a bond between two like atoms of a non-metal or metalloid to those atoms.", "Electrons between the atoms, as in an electride, count as an atom's unless the density has a maximum there."], "caution": "The crystal's structure or ground state is in some doubt; see the notes after the results.", "values": {"mean_charges_e": {"Sr": 0.0}, "mean_basin_volumes_Å3": {"Sr": 57.1}}, "structure": {"cell": {"a": 6.116}, "sites": [["Sr", "4a", 0, 0, 0]], "relaxed_in": "r²SCAN", "starting_structure": "a measured one from the Crystallography Open Database"}, "ground_state": {"method": "r²SCAN", "program": "our DFT code", "energy_above_hull_meV_per_atom": 0, "magnetic_order": "ferromagnetic", "kind_of_order_is_decided_in_this_method": false}, "notes_on_the_results": {"notes": ["The remaining notes are on the crystal's structure and ground state.", "DFT often gives a metal weak moments that the real one lacks, so this one's may not be real."]}, "run_times": {"this_property": ["Our DFT code, r²SCAN single point with Bader charges (1 atom, 15×15×15 k-mesh, spin-polarised): 8 s on 4 vCPUs (AMD EPYC)."]}}